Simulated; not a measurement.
{"formula": "MnAl2I6Br2", "space_group": "C2/m", "property": "altermagnetism and spin splitting", "method": {"name": "r²SCAN+U+rVV10 (U = 1.7 eV on Mn)", "program": "dft", "known_error": "Its classing of a given order agreed with a second analysis for all 137 antiferromagnets in our tests, so it is as sure as the calculated order and structure."}, "notes": ["The values leave out spin–orbit coupling.", "The remaining notes are on the crystal's structure and ground state.", "In our tests on five chlorides and bromides, the gap in r²SCAN with a U was up to 1.5 eV too narrow.", "r²SCAN+U+rVV10 can choose the wrong magnetic order, or give one to a crystal that really has none."], "structure": {"cell": {"a": 12.924, "b": 9.865, "c": 6.843, "beta": 99.04}, "sites": [["Mn", "2a", 0, 0, 0], ["Al", "4i", 0.1983, 0, 0.6706], ["I", "4i", 0.1944, 0, 0.2956], ["I", "8j", 0.0975, 0.2031, 0.7827], ["Br", "4i", 0.3708, 0, 0.8047]], "relaxed_in": "r²SCAN+U+rVV10 (U = 1.7 eV on Mn)", "starting_structure": "a calculated one from the Open Quantum Materials Database"}, "values": {"is_altermagnet": false, "largest_spin_moment_within_a_sphere_μB": 4.62}, "ground_state": {"method": "r²SCAN+U+rVV10", "program": "dft", "energy_above_hull_meV_per_atom": 16, "magnetic_order": "antiferromagnetic"}, "notes_on_the_results": {"notes": ["In the calculated order, spins are opposed in all of the Mn–Mn pairs at 6.84 Å and in all at 8.13 Å. The real crystal's pattern can be another.", "It isn't an altermagnet, since a translation takes one spin's atoms to the other's, which makes the two spins' bands the same at every k-point. None of the orders that were searched is one."]}}